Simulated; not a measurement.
{"formula": "Ba2Mg2CuP3", "space_group": "P6_3/mmc", "property": "dielectric response", "method": {"name": "r²SCAN perturbation theory, at 0 K", "program": "dft", "known_error": "In our tests against measurements, in r²SCAN, electronic permittivities over 5, in transition metals' compounds, were typically 16% too high (12 crystals), and static ones under 20 in those compounds were 13% off (10, mostly measured at room temperature)."}, "notes": ["In our tests on crystals that have gaps under 1.5 eV and no Pb or Bi, the electronic permittivity was up to 40% off.", "Our six compounds of Cu had electronic permittivities 15 to 38% too high.", "The indices and the reflectance, at normal incidence, hold well below the gap and above the vibrations, and the polarisability is by Clausius and Mossotti's relation. A single permittivity is a mean over directions, and the single index and the reflectance follow from the mean electronic permittivity. The principal indices are listed lowest first, and the birefringence is their spread.", "Tensors have x along a and y in the plane of a and b, and a Born tensor is that of the atom at its site's listed position, with a row for each direction of the field. An element's sites are numbered in the structure's order.", "The listed frequencies are harmonic, at Γ and transverse, with each degenerate set given once. Stability away from Γ wasn't calculated."], "caution": "Some of these results are doubtful; see the notes after them.", "values": {"static_permittivity": 16.5, "electronic_permittivity": 8.69, "ionic_permittivity": 7.85, "refractive_index": 2.95, "principal_refractive_indices": [2.802, 3.02, 3.02], "birefringence": 0.218, "reflectance_below_the_gap": 0.244, "electronic_polarisability_Å3_per_formula_unit": 33.6, "static_permittivity_tensor": [[16.1, 0, 0], [0, 16.1, 0], [0, 0, 17.4]], "electronic_permittivity_tensor": [[9.12, 0, 0], [0, 9.12, 0], [0, 0, 7.85]], "born_charges_e": [{"site": "Ba", "mean": 2.75, "tensor": [[2.43, 0, 0], [0, 2.43, 0], [0, 0, 3.38]]}, {"site": "Mg", "mean": 1.72, "tensor": [[1.76, 0, 0], [0, 1.76, 0], [0, 0, 1.64]]}, {"site": "Cu", "mean": 0.38, "tensor": [[0.87, 0, 0], [0, 0.87, 0], [0, 0, -0.6]]}, {"site": "P1", "mean": -3.13, "tensor": [[-3.3, 0, 0], [0, -3.3, 0], [0, 0, -2.77]]}, {"site": "P2", "mean": -3.09, "tensor": [[-2.97, 0, 0], [0, -2.97, 0], [0, 0, -3.33]]}], "infrared_active_frequencies_cm-1": [87, 107, 123, 146, 193, 201, 303, 337], "permittivity_that_each_adds": [0.04, 1.42, 0.19, 1.95, 1.81, 0.65, 1.42, 0.38], "other_optical_frequencies_cm-1": [40, 44, 64, 66, 75, 97, 102, 121, 138, 156, 156, 177, 193, 229, 268, 268, 286, 286, 303, 310, 310, 369], "highest_polar_longitudinal_frequency_cm-1": 368}, "structure": {"cell": {"a": 4.305, "c": 24.349}, "sites": [["Ba", "4e", 0, 0, 0.1573], ["Mg", "4f", "1/3", "2/3", 0.5384], ["Cu", "2c", "1/3", "2/3", 0.25], ["P", "2d", "1/3", "2/3", 0.75], ["P", "4f", "1/3", "2/3", 0.0699]], "relaxed_in": "r²SCAN", "starting_structure": "a calculated one, made by putting other elements into a structure from the Materials Project or the Crystallography Open Database and relaxing it with the learned potential PET-OMat"}, "ground_state": {"method": "r²SCAN", "program": "dft", "energy_above_hull_meV_per_atom": 7, "magnetic_order": "none"}, "notes_on_the_results": {"notes": ["The k-mesh may be coarse for the vibrations. It wasn't refined further, since a small error in their forces would change the static permittivity by under 4%.", "The least direct gap is only 1.23 eV in r²SCAN, whose gaps are usually too narrow, so the electronic permittivity and the figures that grow with it may be too large. In our tests r²SCAN's ε∞ was 7% above measurement in GaAs, but 29% in Cu₂O, whose band edge has d states.", "Of the 7.85 that the ions add to the mean permittivity, 1.95 comes from the vibration at 146 cm⁻¹ (kinetic energy 48% P, 35% Ba and 16% Mg), 1.81 from that at 193 cm⁻¹ (86% P and 13% Cu) and 1.42 from that at 107 cm⁻¹ (41% Ba, 21% Cu, 19% P and 18% Mg). The polar vibrations' mean frequency, weighted by what each adds and taken over inverse squares, is 158 cm⁻¹.", "The lowest optical vibration's kinetic energy is 66% Ba, 23% Cu and 11% P, and the highest one's 52% Mg and 48% P.", "The structure's symmetry forbids piezoelectricity.", "The remaining notes are on the crystal's structure and ground state.", "At its size, the gap in r²SCAN is typically 20 to 40% too narrow, by our tests, and can be under half the real one."]}, "run_times": {"this_property": ["r²SCAN DFPT Γ-point phonons, permittivity and Born charges with their ground state (16 atoms, 98 k-points, 588-point k-mesh for the density and further k-points of its own for the field's response): 2.3 min on 16 vCPUs (AMD EPYC)."]}}